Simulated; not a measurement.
{"formula": "C10H14CuIS2", "space_group": "C2/m", "property": "band gap under pressure", "method": {"name": "r²SCAN+rVV10, from cells of slightly less and more volume with the shape and atoms relaxed, at 0 K", "program": "dft", "known_error": "In our tests of r²SCAN on nine mostly stiff crystals without moments, the gap's dE/d ln V was on average 1.0 eV from the measured one and its dE/dP 7 meV per GPa, though a soft crystal's error per GPa can be many times that."}, "notes": ["Its molecules, chains or layers are only weakly bound to one another, so the modulus, and any slope per GPa, is rough.", "The slopes leave out spin–orbit coupling, which can change them.", "The remaining notes are on the crystal's structure and ground state.", "r²SCAN binds monovalent Cu in halides too weakly against divalent Cu and the metal, by 0.3 to 0.5 eV for each Cu atom in our tests against measurement. So it makes the real CuCl, CuBr and CuI unstable, and halides with less Cu too stable.", "r²SCAN+rVV10 puts Cu's and Ag's filled d levels too high, so such a compound's gap is typically 0.6 to 1.1 eV too narrow, and can close."], "caution": "Some of these results are doubtful; see the notes after them.", "structure": {"cell": {"a": 8.584, "b": 21.054, "c": 7.306, "beta": 107.28}, "sites": [["Cu", "4g", 0, 0.0632, 0], ["C", "8j", 0.1523, 0.2532, 0.811], ["C", "8j", 0.1682, 0.3687, 0.3705], ["C", "8j", 0.1731, 0.1955, 0.9089], ["C", "8j", 0.2289, 0.3077, 0.9015], ["C", "8j", 0.2392, 0.0877, 0.724], ["H", "8j", 0.0742, 0.3963, 0.4075], ["H", "8j", 0.0767, 0.255, 0.663], ["H", "8j", 0.1085, 0.3307, 0.2734], ["H", "8j", 0.182, 0.4346, 0.1463], ["H", "8j", 0.1773, 0.0502, 0.6256], ["H", "8j", 0.213, 0.3528, 0.826], ["H", "8j", 0.2489, 0.3477, 0.501], ["S", "8j", 0.0717, 0.1271, 0.7863], ["I", "4i", 0.2539, 0, 0.2163]], "relaxed_in": "r²SCAN+rVV10", "starting_structure": "a measured one from the Crystallography Open Database"}, "values": {"gap_slope_with_pressure_meV_per_GPa": -5.4, "gap_slope_with_log_volume_eV": 0.05, "least_direct_gap_slope_with_log_volume_eV": -0.03, "hydrostatic_bulk_modulus_GPa": 9.8}, "ground_state": {"method": "r²SCAN+rVV10", "program": "dft", "energy_above_hull_meV_per_atom": 94, "band_gap_eV": 2.17, "band_gap_with_spin_orbit_eV": 2.13, "magnetic_order": "none"}, "notes_on_the_results": {"notes": ["With 2% less and more volume (steps of 0.02 in ln V), and the shape and atoms relaxed, the pressure changes by +0.21 and −0.18 GPa, which is a bulk modulus of 9.8 GPa. Each 1% of volume changes a by 0.35%, b by 0.17% and c by 0.35%, and the angles too.", "The r²SCAN+rVV10 gap changes by −2 meV when squeezed and by 0 meV when stretched, so dE/d ln V is 0.05 eV and dE/dP is −5.4 meV per GPa. The two sides differ, so that slope is rough.", "The least direct gap changes by 0 meV when squeezed and by −2 meV when stretched, so its dE/d ln V is −0.03 eV and its dE/dP is 2.7 meV per GPa. The two sides differ, so that slope is rough.", "Its elastic constants didn't settle whether the structure is mechanically stable, and these results are for it with its symmetry kept.", "A slope of under 1 eV in the volume is within the method's error, so even its sign is unsure.", "The remaining notes are on the crystal's structure and ground state.", "Its volume ends 8% smaller than in the measured structure from which it began. The calculation leaves out thermal and zero-point expansion."]}, "run_times": {"this_property": ["r²SCAN+rVV10 relaxation in a fixed cell, 9 runs (56 atoms, 75 k-points): from 23 s (1 step) to 1.9 min (10 steps) on 16 vCPUs (AMD EPYC), summing to 8.7 min.", "r²SCAN+rVV10 single point with band energies, 3 runs (56 atoms, 20 k-points, bands at 28 k-points): 11 to 16 s each on 16 vCPUs (AMD EPYC), summing to 43 s.", "Together these used 2.5 vCPU-hours."]}}